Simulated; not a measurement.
{"formula": "Bi4Te3Se3", "space_group": "R3m", "property": "Pockels effect", "method": {"name": "r²SCAN perturbation theory for χ⁽²⁾, the Raman tensors and the Born charges, and r²SCAN+rVV10 finite displacements for the vibrations at Γ, in a clamped cell at 0 K and at low optical frequency", "program": "The DFT code, with our own scripts for combining those by Veithen, Gonze and Ghosez's formula", "known_error": "The error of these figures isn't known, since our tests against measurement counted no such run."}, "notes": ["If spin–orbit coupling, which this response leaves out, makes the real gap narrower than r²SCAN's is without it, the electrons' response is probably larger, and if it closes or inverts the gap these values don't hold.", "Where a cation has a lone pair, as Pb, Bi and Sn can, r²SCAN can greatly overstate the polar distortion, as it did in PbTiO₃ and Sn₂P₂S₆.", "The remaining notes are on the crystal's structure and ground state.", "The ground state's two gaps alone don't show whether spin–orbit coupling has inverted the bands.", "Without spin–orbit coupling, the gap in r²SCAN+rVV10 of a compound of Pb, Bi or Po can be far wider than the real one, as it is in PbTe and Bi₂Te₃.", "With spin–orbit coupling a gap in r²SCAN+rVV10 is usually too narrow, unless the bands are inverted, so it needn't be nearer the real one than the gap without."], "caution": "Some of these results are doubtful; see the notes after them.", "structure": {"cell": {"a": 4.264, "c": 60.932}, "sites": [["Bi", "3a", 0, 0, 0], ["Bi", "3a", 0, 0, 0.1012], ["Bi", "3a", 0, 0, 0.4961], ["Bi", "3a", 0, 0, 0.6054], ["Te", "3a", 0, 0, 0.1919], ["Te", "3a", 0, 0, 0.6957], ["Te", "3a", 0, 0, 0.9095], ["Se", "3a", 0, 0, 0.3024], ["Se", "3a", 0, 0, 0.4101], ["Se", "3a", 0, 0, 0.7985]], "relaxed_in": "r²SCAN+rVV10", "starting_structure": "a calculated one from the Materials Project"}, "values": {"largest_r_pm_per_V": null, "largest_n3r_pm_per_V": null, "largest_n3r_over_the_permittivity_along_the_field_pm_per_V": null}, "ground_state": {"method": "r²SCAN+rVV10", "program": "dft", "energy_above_hull_meV_per_atom": 1, "magnetic_order": "none"}, "notes_on_the_results": {"notes": ["This run failed a check, so its figures are only in these notes, as calculated, and aren't given as values. In r²SCAN+rVV10 the least direct gap is only 0.46 eV, under our limit of 0.7 eV, below which a response of third order depends strongly on the gap, and may not be converged.", "The electrons' response keeps r²SCAN's own gap, which is about 0.5 eV on its k-mesh, though a mesh can miss the band edges. The cell is clamped, as above its acoustic resonances, so the part that a piezoelectric strain adds is left out.", "r in pm/V, with its electrons' and its ions' parts in brackets, and x along a and z along c: r₅₁ = −3.14 (−2.59, −0.55), r₃₃ = −2.79 (−0.74, −2.06), r₂₂ = +1.50 (+2.30, −0.80), r₁₃ = −1.48 (−1.65, +0.18), and symmetry gives the rest.", "The largest coefficient for any polarisation of the light and direction of the field is 4.46 pm/V, for light polarised at θ = 49° from z and φ = 30° from x, and a field at θ = 63° from z and φ = 30° from x. The clamped permittivity along that field is 70.2.", "Of that coefficient, taken as positive, the electrons give +4.01 pm/V and the ions +0.45. The ions' largest parts come from the vibrations at 73 cm⁻¹ (−1.07 pm/V, with its kinetic energy 49% on Se, 38% on Bi and 13% on Te), 134 cm⁻¹ (+0.39 pm/V, with 93% on Se) and 115 cm⁻¹ (+0.39 pm/V, with 61% on Te, 21% on Bi and 18% on Se).", "The electrons' refractive index n at low frequency is 4.679 for light polarised across c and 3.736 along it. A field E changes the refractive index n by −n³rE/2.", "The product n³r reaches 357 pm/V, for light polarised at θ = 62° from z and φ = 30° from x, and a field at θ = 65° from z and φ = 30° from x. There n is 4.417 and r is 4.15 pm/V, of which the electrons give +4.18 pm/V and the ions −0.03. The ions' largest parts come from the vibrations at 73 cm⁻¹ (−1.38 pm/V, with its kinetic energy 49% on Se, 38% on Bi and 13% on Te) and 37 cm⁻¹ (+0.38 pm/V, with 77% on Bi and 19% on Te).", "The ratio of n³r to the clamped permittivity along the field reaches 10.4 pm/V, for light polarised at θ = 63° from z and φ = 30° from x, and a field at θ = 12° from z and φ = 30° from x. There n is 4.421, the clamped permittivity is 20.9, and r is 2.51 pm/V, of which the electrons give +2.26 pm/V and the ions +0.25. The ions' largest parts come from the vibrations at 65 cm⁻¹ (+0.39 pm/V, with its kinetic energy 60% on Bi, 28% on Te and 13% on Se) and 73 cm⁻¹ (−0.32 pm/V, with 49% on Se, 38% on Bi and 13% on Te)."]}, "run_times": {"this_property": ["r²SCAN DFPT Raman tensors and χ⁽²⁾ with their ground state (10 atoms, 49 k-points, 392-point k-mesh for the density and further k-points of its own for the field's response): 2.1 h on 16 vCPUs (AMD EPYC).", "r²SCAN+rVV10 finite-difference Γ-point phonons with their ground state (10 atoms, 169 k-points): 2.2 min on 16 vCPUs (AMD EPYC).", "r²SCAN DFPT permittivity and Born charges with their ground state (10 atoms, 169 k-points, further k-points of its own for the field's response): 2.0 min on 16 vCPUs (AMD EPYC).", "Together these used 35 vCPU-hours."]}}